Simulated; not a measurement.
{"formula": "Pb0.5Sc0.5S", "space_group": "Fm-3m", "property": "random alloy", "of": {"alloy": "Pb1-xScxS", "x": 0.5}, "method": {"name": "r²SCAN+rVV10 on a special quasirandom cell of 60 atoms, at 0 K and without the entropy of mixing", "program": "The DFT code, and icet 4.0 for the arrangement", "known_error": "We have no test on such alloys, and in our tests on eight alloys of two metals, the mixing energy missed the measured or fitted one by 17 meV per atom on average, and by 48 in Cu–Au."}, "notes": ["Pb and Sc differ by an odd number of valence electrons. The cell has no spin and no defect to compensate that, where a real alloy may trap or compensate its carriers.", "Neither end member was found to have moments, and the cell was calculated without spin.", "The distances are means over each shared site's 6 nearest atoms in the structure that is given, and leave out any bond that the cell has formed since.", "The formation energy is relative to hcp Sc (ferromagnetic in r²SCAN+rVV10, unlike the real metal; the moments lower that metal by about 40 meV per Sc atom), fcc Pb and orthorhombic S₈."], "caution": "Some of these results are doubtful; see the notes after them.", "values": {"mixing_energy_meV_per_atom": 45.6, "interaction_parameter_eV_per_shared_site": 0.365, "formation_energy_eV_per_atom": -1.365, "density_g_per_cm3": 5.45, "volume_Å3_per_atom": 24.07, "volume_above_vegards_law_percent": 14.1, "mean_lengths_of_the_given_structures_bonds_Å": {"Pb–S": 3.39, "Sc–S": 2.76}}, "structure": {"cell": {"a": 5.817}, "sites": [[{"Pb": 0.5, "Sc": 0.5}, "4a", 0, 0, 0], ["S", "4b", 0.5, 0.5, 0.5]], "relaxed_in": "r²SCAN+rVV10", "starting_structure": "one between the relaxed PbS and ScS, both begun in the structure of PbS, which is a measured one from the Crystallography Open Database"}, "ground_state": {"method": "r²SCAN+rVV10", "program": "dft", "energy_above_hull_meV_per_atom": 199}, "notes_on_the_results": {"notes": ["The cell didn't keep the structure that is given, since its atoms moved up to 1.8 Å from their sites and it was strained by 10%, so its values are those of a distorted form.", "The cell has no gap in r²SCAN+rVV10, so HSE06 wasn't run.", "Among measured and predicted phases the hull is of PbSc2S4 (Pnma) and Pb, and lies 153 meV per atom below the end members in this structure, from which the mixing energy is taken.", "The mixing energy takes the end members on their usual meshes, and would be 46.0 meV per atom with them on the cell's own k-points. In our tests on small cells of metals, the k-points left errors of up to 4 meV per atom in the mixing energy.", "The structure is the supercell's average, in PbS's symmetry, and the atoms lie up to 1.76 Å from its sites. A learned potential took the relaxation's first steps, and DFT finished it."]}, "run_times": {"this_property": ["r²SCAN+rVV10 single point, 2 runs (2 atoms, 6×6×6 k-mesh): 3 s and 5 s (spin-polarised) on 4 vCPUs (Intel Xeon 6975P-C).", "r²SCAN+rVV10 relaxation, 2 runs (2 atoms): 5 s (7×7×7 k-mesh, 5 steps) and 5 s (9×9×9 k-mesh, 4 steps) on 4 vCPUs (Intel Xeon 6975P-C).", "r²SCAN+rVV10 single point with band energies, 2 runs (2 atoms, 432 k-points): 3 s (bands at 12 k-points) and 9 s (bands at 97 k-points) on 4 vCPUs.", "r²SCAN+rVV10+SOC single point with band energies, 2 runs (2 atoms, 6×6×6 k-mesh): 3 s (bands at 7 k-points) and 6 s (with a search for the band edges over many further k-points) on 4 vCPUs.", "The learned potential PET-MAD, first guess at the structure, which DFT may not use (2 atoms): 9 s on 4 vCPUs (AMD EPYC).", "r²SCAN+rVV10 single point, 7 runs (2 atoms): from 6 s (6×6×6 k-mesh, spin-polarised) to 22 s (2,400 k-points) on 4 vCPUs (Intel Xeon), summing to 71 s.", "r²SCAN+rVV10 single point (60 atoms, 80 k-points): 7.3 min on 16 vCPUs (Intel Xeon).", "r²SCAN+rVV10 relaxation, 6 runs (2 atoms): from 7 s (1,024 k-points, spin-polarised, 2 steps) to 21 s (8×8×8 k-mesh, spin-polarised, 8 steps) on 4 vCPUs (Intel Xeon), summing to 78 s.", "r²SCAN+rVV10 relaxation (60 atoms, 36 k-points, 5 steps): 4.5 min on 16 vCPUs (Intel Xeon).", "r²SCAN+rVV10 single point with band energies (2 atoms, 11×11×11 k-mesh, bands at 199 k-points): 7 s on 4 vCPUs (Intel Xeon).", "The learned potential PET-MAD, relaxations of the shaken end members, with the choice of their supercell (60 atoms): 40 s on 4 vCPUs (AMD EPYC).", "icet and the learned potential PET-MAD, search for a special quasirandom structure, and its relaxation to start DFT from (60 atoms): 95 s on 4 vCPUs (AMD EPYC).", "r²SCAN+rVV10 relaxation, unconverged, 2 runs (60 atoms, 36 k-points): 5.6 min (6 steps) and 8.6 min (7 steps) on 16 vCPUs (Intel Xeon).", "Together these used 7.3 vCPU-hours.", "Of these, the runs added for a random alloy's supercell (methods run: r²SCAN+rVV10, a learned potential) used 7.3 vCPU-hours.", "A calculation may also rest on runs that weren't added for it.", "Its runs, timed or not, include those on its pure end members."]}}